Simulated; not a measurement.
{"formula": "MnFeN2", "space_group": "I-42d", "property": "orbital make-up of the electronic states", "method": {"name": "r²SCAN, with Löwdin's projections of the states", "program": "our DFT code", "known_error": "In our tests on 61 crystals, our DFT code and VASP agreed within 0.05 eV on a centre and 1 point on a share nine times in ten, but another choice of orbitals often changes a share by 10 to 60% of itself, and typically moves a centre by 0.1 eV, or by 0.3 for an early metal's d and 0.7 for a metal's p."}, "notes": ["Our DFT code projects the states on free atoms' orbitals, made orthogonal by Löwdin's method, and our own script averages over energy, so counts and shares are approximate.", "A shell's centre is the mean energy of the middle 80% of its filled states, over all its element's atoms, and its marks are the means around their 10% and 90% points. Its count includes its share of the bonds, so a formally empty shell has one too.", "What a shell has below the lowest energy that is counted, as in the 2s bands of N, O and F, is left out, so its count can be short.", "Energies are from the Fermi level, and states are counted down to −12 eV. A shell may have gaps between its marks, so its centre is a mean and needn't be a level. Weight in a distant band can pull a mark far out, and the centre too.", "Densities of states are of both spins, and are converged to about 5%, except beside narrow peaks and in dips. Those at the Fermi level are averaged over about 0.1 eV, so beside a steep edge they take in its tail.", "The rest of the states lies in shells that aren't named, such as most elements' outer s, or in no orbital, as between the atoms. Most metals' empty p shells aren't projected on, so their neighbours' counts and shares take in part of that weight.", "The remaining notes are on the crystal's structure and ground state.", "r²SCAN can give a metal moments that are too large, or that the real one lacks, and can choose the wrong order."], "values": {"filled_shells": {"Mn 3d": {"electrons_per_atom": 5.2, "centre_eV": -3.48, "lower_mark_eV": -6.1, "upper_mark_eV": -0.9}, "Fe 3d": {"electrons_per_atom": 6.1, "centre_eV": -3.74, "lower_mark_eV": -6.2, "upper_mark_eV": -0.9}, "N 2p": {"electrons_per_atom": 4.3, "centre_eV": -4.72, "lower_mark_eV": -6.5, "upper_mark_eV": -1.4}}, "states_at_the_fermi_level_per_eV_per_atom": 0.34, "mean_states_per_eV_per_atom_in_ranges_from_the_fermi_level": {"−1.5 to 0 eV": 0.52, "−0.3 to 0 eV": 0.4, "0 to 0.3 eV": 0.3, "0 to 1.5 eV": 0.55}, "shares_at_the_fermi_level_percent": {"Fe 3d": 38, "Mn 3d": 37, "N 2p": 18, "the rest": 6}, "states_at_the_fermi_level_per_eV_per_atom_of_its_element": {"Mn 3d": 0.5, "Fe 3d": 0.53, "N 2p": 0.13}}, "structure": {"cell": {"a": 4.429, "c": 8.789}, "sites": [["Mn", "4a", 0, 0, 0], ["Fe", "4b", 0, 0, 0.5], ["N", "8d", 0.2349, 0.25, 0.125]], "relaxed_in": "r²SCAN", "starting_structure": "a calculated one from the Alexandria database"}, "ground_state": {"method": "r²SCAN", "program": "our DFT code", "energy_above_hull_meV_per_atom": 43, "magnetic_order": "ferrimagnetic"}, "notes_on_the_results": {"notes": ["Within 1.5 eV of the Fermi level the density of states, per eV and atom and averaged over about 0.1 eV, is highest (1.00) at +1.45 eV. Within 1.5 eV of the Fermi level it is lowest (0.27) at +0.10 eV."]}, "run_times": {"this_property": ["Our DFT code, r²SCAN single point with density of states (8 atoms, 9×9×9 k-mesh, 17×17×17 k-mesh for the density of states, spin-polarised): 37 s on 16 vCPUs (AMD EPYC)."]}}